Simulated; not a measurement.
{"formula": "TaO2", "space_group": "I4_1/amd", "property": "electric field gradients and quadrupole couplings", "method": {"name": "r²SCAN", "program": "dft", "known_error": "In our tests on 74 crystals, 83 quadrupole couplings of various elements lay typically 10% from the measured ones, and within 25% four times in five, though small ones can be far off."}, "notes": ["The gradients are for atoms at rest. Vzz is the tensor's principal value of largest size. A coupling is the size of eQVzz/h, for the isotope's tabulated quadrupole moment Q (Stone, IAEA, INDC(NDS)-0833, 2021).", "Spin–orbit coupling is left out, which can move the gradients at and beside Ta. In our tests it moved some heavy elements' by next to nothing, and Bi's in Bi₂Se₃ by over half."], "caution": "Some of these results are doubtful; see the notes after them.", "structure": {"origin_choice": 2, "cell": {"a": 4.012, "c": 8.752}, "sites": [["Ta", "4a", 0, 0.75, 0.125], ["O", "8e", 0, 0.25, 0.12]], "relaxed_in": "r²SCAN", "starting_structure": "a calculated one from the Alexandria database"}, "values": {"sites": {"Ta": {"Vzz_1e21_V_per_m2": 20.0, "asymmetry": 0.0, "isotope": "181Ta", "quadrupole_coupling_size_MHz": 1532, "highest_NQR_line_MHz": 328}, "O": {"Vzz_1e21_V_per_m2": -4.09, "asymmetry": 0.76, "Vzz_axis": "at right angles to c", "isotope": "17O", "quadrupole_coupling_size_MHz": 2.53, "highest_NQR_line_MHz": 0.697}}}, "ground_state": {"method": "r²SCAN", "program": "dft", "energy_above_hull_meV_per_atom": 113, "magnetic_order": "none"}, "notes_on_the_results": {"notes": ["By Löwdin's projections, O's p orbital along the axis of Vzz holds 1.70 electrons, and the two across it 1.61 each on average. These counts move charge from anions to cations, so they compare only between sites with like neighbours, and to about 0.03 electron. In our tests an imbalance of under 0.2 electron followed the gradient poorly.", "At Ta, a coarser mesh of k-points may change the gradient by up to a quarter, or by 0.04 × 10²¹ V/m² where it is small.", "The remaining notes are on the crystal's structure and ground state.", "Another structure of this formula, in space group I4_1/a, lies 73 meV per atom below the crystal."]}, "run_times": {"this_property": ["r²SCAN single point with electric field gradients (6 atoms, 6,400 k-points): 6 s on 16 vCPUs (AMD EPYC).", "r²SCAN single point with electric field gradients (6 atoms, 3,200 k-points): 16 s on 4 vCPUs (AMD EPYC).", "r²SCAN single point (6 atoms, 1,152 k-points): 7 s on 4 vCPUs (AMD EPYC).", "Together these used 3.1 vCPU-minutes."]}}